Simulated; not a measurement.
{"formula": "CaTiSi2O7", "space_group": "C2", "property": "piezoelectric response", "method": {"name": "r²SCAN, from the Berry phases and stresses of strained cells, the Born charges and the vibrations at Γ, at 0 K", "program": "dft", "known_error": "In our tests of r²SCAN on three crystals like wurtzite, d₃₃ was 2 to 20% from the measured one, and a soft crystal's coefficients, or those whose electrons' and atoms' parts largely cancel, can be much further off."}, "notes": ["The coefficients are the independent ones of one domain, in Voigt's notation, with x along a and y in the plane of a and b. e is for a held strain, and d for a free crystal. Both change sign in the inverted crystal.", "The remaining notes are on the crystal's structure and ground state.", "In a wide-gap oxide of Ti, V, Nb, Ta, Mo or W, the gap in r²SCAN is typically 0 to 15% below the measured edge of absorption, by our tests."], "structure": {"cell": {"a": 6.72, "b": 8.293, "c": 4.595, "beta": 100.71}, "sites": [["Ca", "2a", 0, 0, 0], ["Ti", "2a", 0, 0.602, 0], ["Si", "4c", 0.2143, 0.2764, 0.4229], ["O", "2b", 0, 0.2046, 0.5], ["O", "4c", 0.1246, 0.7859, 0.2725], ["O", "4c", 0.1714, 0.4449, 0.2384], ["O", "4c", 0.2207, 0.6378, 0.7932]], "relaxed_in": "r²SCAN", "starting_structure": "a calculated one from the Alexandria database"}, "values": {"largest_longitudinal_e_C_per_m2": 1.65, "largest_longitudinal_d_pC_per_N": 12.7, "largest_shear_d_pC_per_N": 38.6, "size_of_hydrostatic_d_pC_per_N": 2.4, "largest_longitudinal_g_mV_m_per_N": 75.5, "largest_thickness_coupling_k2_percent": 8.7, "largest_shear_thickness_coupling_k2_percent": 26.7, "largest_clamped_film_e31f_C_per_m2": 3.04, "largest_harvesting_figure_GPa": 45.3, "e_C_per_m2": {"e14": 2.03, "e16": 0.84, "e21": -0.22, "e22": -0.28, "e23": -0.65, "e25": 0.01, "e34": -1.43, "e36": -0.14}, "d_pC_per_N": {"d14": 32.0, "d16": 9.0, "d21": 0.4, "d22": 0.0, "d23": -2.8, "d25": 0.7, "d34": -23.5, "d36": 1.1}, "elastic_constants_GPa": {"C11": 298, "C12": 101, "C13": 120, "C22": 220, "C23": 127, "C33": 257, "C44": 61.1, "C55": 100, "C66": 61.4, "C15": -3.1, "C25": 40.4, "C35": 21.0, "C46": 8.9}}, "ground_state": {"method": "r²SCAN", "program": "dft", "energy_above_hull_meV_per_atom": 29, "magnetic_order": "none"}, "notes_on_the_results": {"notes": ["The longitudinal e is largest in size along (x, y, z) = (−0.26, 0.60, 0.76), at −1.65 C/m². Of that, −0.05 comes from the electrons with the atoms held, and −1.60 from the atoms' shifts, to which the vibration at 67 cm⁻¹ (78% Ca and 14% O, by kinetic energy) gives −1.02.", "A plate's most nearly longitudinal thickness vibration has a coupling k² of up to 8.7%, with the plate's normal along (x, y, z) = (−0.24, 0.65, 0.72). Along it, the static permittivity with the cell held is 15.0, and the stiffness against stretching is 224 GPa. A shear thickness vibration's k² is up to 26.7%, with the normal along (x, y, z) = (−0.29, 0.00, 0.96). Its motion is along (x, y, z) = (0.00, 1.00, 0.00), with an e of 1.76 C/m² in size and a stiffness at zero field of 56.2 GPa. The static permittivity along that normal is 17.1.", "In a film that its substrate holds in the plane, the transverse coefficient e₃₁,f, which is the charge on its faces for a stretch in the plane, is up to 3.04 C/m² in size, with the film's normal along (x, y, z) = (−0.62, 0.35, 0.70). With that normal, e₃₁,f is +3.04 C/m² for a stretch along (x, y, z) = (−0.30, 0.72, −0.63), against −0.76 for one across that. Of the +3.04, −0.01 comes from the electrons with the atoms held, and +3.05 from the atoms' shifts, to which the vibration at 67 cm⁻¹ (78% Ca and 14% O, by kinetic energy) gives +2.73. The harvesting figure e₃₁,f²/ε is up to 45.3 GPa, with the normal along (x, y, z) = (−0.54, 0.43, 0.73), where e₃₁,f is 2.98 C/m² in size and the film's relative permittivity is 22.2.", "In size, the largest longitudinal d is 12.7 pC/N, along (x, y, z) = (−0.30, 0.58, 0.76). The largest voltage coefficient g of a plate with electrodes on its faces, which is d over the free crystal's permittivity, both along its normal, is 75.5 mV m/N, along (x, y, z) = (−0.11, 0.65, 0.75). The largest shear coefficient of any cut is 38.6 pC/N in size, with the field along (x, y, z) = (−0.93, 0.00, 0.38), and the shear in the plane normal to the field. The hydrostatic coefficient, which is the polarisation that an equal pressure on all sides gives, is 2.4 pC/N in size. For a field along the polar axis, in whichever sense gives the larger result, the least of the three principal strain coefficients is −0.4 pC/N. That is no further from zero than its error of 0.8 pC/N, so its sign isn't settled."]}, "run_times": {"this_property": ["r²SCAN DFPT Γ-point phonons, permittivity and Born charges with their ground state (11 atoms, 75 k-points, further k-points of its own for the field's response): 16 s on 16 vCPUs (AMD EPYC).", "r²SCAN single point with Berry-phase polarisation, 9 runs (11 atoms, 150 k-points): 12 to 19 s each on 4 vCPUs (AMD EPYC), summing to 2.4 min.", "Together these used 14 vCPU-minutes."]}}